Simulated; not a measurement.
{"formula": "Cu5AgAu6", "space_group": "Immm", "property": "optical response and colour of a metal", "method": {"name": "r²SCAN", "program": "dft", "known_error": "In our tests on 21 metals, its reflectance near 633 nm missed the measured one by 4 percentage points in the median, but by 19 to 28 in copper, TiN and AuAl₂, and in an earlier test by 38 in VN."}, "notes": ["The spectrum is that of independent particles, without local fields or spin–orbit coupling. The free electrons' damping isn't calculated, but taken as 0.1 eV. The transitions between bands are smeared by 0.1 eV, and their lifetimes, which would smooth peaks and dips, are left out.", "A reflectance is a flat surface's at normal incidence, and the colour is that of its mirror reflection in daylight. They and ε are means over polarisations. The film is free-standing and has that mean ε, and the sunlight is AM1.5G. The sphere is far smaller than the wavelength, and a value for a range is a mean over photon energy.", "r²SCAN puts the filled d bands of Cu and Au too high, so any transitions from them begin too low, in a true metal by some tenths of an eV.", "The lowest plasmon is taken as the first energy at which ε₁ rises through zero with an ε₂ under 2, or under 5 if that zero is sharp."], "structure": {"cell": {"a": 4.061, "b": 7.316, "c": 12.136}, "sites": [["Cu", "2a", 0, 0, 0], ["Cu", "4i", 0, 0, 0.3374], ["Cu", "4j", 0.5, 0, 0.1739], ["Ag", "2d", 0.5, 0, 0.5], ["Au", "4h", 0, 0.269, 0.5], ["Au", "8l", 0, 0.2385, 0.1693]], "relaxed_in": "r²SCAN", "starting_structure": "a calculated one from the Alexandria database"}, "values": {"unscreened_plasma_energy_of_free_electrons_eV": 8.32, "least_unscreened_plasma_energy_over_polarisations_eV": 7.99, "polarisation_of_plasmon_and_onset": "none, as they are those of the mean ε", "lowest_plasmon_eV": null, "interband_onset_eV": null, "reflectance_percent": {"450 nm": 49, "550 nm": 63, "633 nm": 72, "650 nm": 76}, "permittivity_at_633_nm": {"ε1": -9.6, "ε2": 6.7}, "interband_ε2": {"0.5 eV": 22, "0.75 eV": 13, "1 eV": 7.4, "1.25 eV": 3.6, "1.5 eV": 2.1, "2 eV": 6.2, "3 eV": 7.5, "5 eV": 4.7}, "plasmonic_quality_−ε1/ε2_at_633_nm": 1.4, "colour_CIELAB": {"L*": 83, "a*": 2, "b*": 13, "C*": 13}, "sunlight_absorbed_by_an_opaque_piece_percent": 21, "daylight_through_a_10_nm_film_percent": 44, "width_of_hyperbolic_range_eV": 0.0, "absorption_of_a_small_sphere_in_water_um2_per_um3": {"400 to 700 nm": 30, "700 to 1350 nm": 1.3}, "mean_interband_ε2_from_800_to_2500_nm": 8.4}, "ground_state": {"method": "r²SCAN", "program": "dft", "energy_above_hull_meV_per_atom": 16, "magnetic_order": "none"}, "notes_on_the_results": {"notes": ["The free electrons' plasma energy is 8.32 eV (8.4 along a, 8.0 along b and 8.6 along c). The mean ε₁ first rises through zero at 6.31 eV, but with an ε₂ of 3.9 that is too damped to count as a plasmon. With such a loss a zero counts only if its width is under a fifth of its energy, and this one's width is more than that energy. The mean ε has no plasmon up to 23 eV.", "Up to 8 eV, the mean ε₂ of the transitions between bands has a local peak of 8.4 at 3.4 eV. It is already over 1 at 0.3 eV, the lowest energy that is looked at, so no onset is given.", "At 633 nm, depending on the polarisation, it reflects 74% along a, 69% along b and 73% along c, a contrast of 5 points.", "The absorption of a small sphere of it in water has no strong, clear peak between 0.5 and 5 eV, but rises to 82 μm² per μm³ by 5 eV. The sphere's plasmon needs ε₁ near −3.5 and a small ε₂.", "From 5.75 eV to 6.62 eV, ε₁ is negative for one polarisation and positive for another, and that is the widest of several such stretches. But to count as hyperbolic it has to be larger in size than ε₂ in both, and no such range is 0.05 eV wide. Within that stretch it comes nearest at 6.20 eV, where ε is −0.22 + 3.9i along a, 0.24 + 4.0i along b and −0.24 + 3.9i along c."]}, "run_times": {"this_property": ["r²SCAN single point with independent-particle optics (12 atoms, 324 k-points, 162-point k-mesh for the optics, 173 bands, k·p interpolation between the k-points): 5.0 min on 4 vCPUs (Intel Xeon)."]}}